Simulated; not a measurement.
{"formula": "Sr2Cu6P5", "space_group": "I4/mmm", "property": "Bader charges", "method": {"name": "r²SCAN, with Bader's analysis of the density", "program": "our DFT code", "known_error": "In our tests on over 100 crystals, our DFT code's and VASP's mean charges of an element differed by 0.01 e in the median, and by about 0.3 e at most, in perchlorates, where our DFT code's match a calculation with all the electrons."}, "notes": ["Sites are numbered by element in the order of the structure's list, and are given only where an element's atoms differ by 0.05 e or more.", "A Bader charge is not an oxidation state: in a salt it's usually smaller, and in an alloy it also counts how the atoms share the space.", "Our own script averages the atoms' charges, and gives any maximum of the density on a bond between two like atoms of a non-metal or metalloid to those atoms.", "Electrons between the atoms, as in an electride, count as an atom's unless the density has a maximum there."], "values": {"mean_charges_e": {"Sr": 1.38, "Cu": 0.24, "P": -0.84}, "charges_of_unlike_sites_e": {"Cu1": 0.19, "Cu2": 0.26}, "mean_basin_volumes_Å3": {"Sr": 16.4, "Cu": 12.8, "P": 19.2}}, "structure": {"cell": {"a": 4.093, "c": 24.529}, "sites": [["Sr", "4e", 0, 0, 0.1488], ["Cu", "4d", 0, 0.5, 0.25], ["Cu", "8g", 0, 0.5, 0.0519], ["P", "2a", 0, 0, 0], ["P", "4e", 0, 0, 0.3016], ["P", "4e", 0, 0, 0.3964]], "relaxed_in": "r²SCAN", "starting_structure": "a measured one from the Crystallography Open Database"}, "ground_state": {"method": "r²SCAN", "program": "our DFT code", "energy_above_hull_meV_per_atom": 13, "magnetic_order": "none"}, "run_times": {"this_property": ["Our DFT code, r²SCAN single point with Bader charges (13 atoms, 576 k-points): 31 s on 4 vCPUs (AMD EPYC)."]}}